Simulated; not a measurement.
{"formula": "K3BrCl2", "space_group": "P-3m1", "property": "Bader charges", "method": {"name": "r²SCAN+rVV10, with Bader's analysis of the density", "program": "our DFT code", "known_error": "In our tests on over 100 crystals, our DFT code's and VASP's mean charges of an element differed by 0.01 e in the median, and by about 0.3 e at most, in perchlorates, where our DFT code's match a calculation with all the electrons."}, "notes": ["A Bader charge is not an oxidation state: in a salt it's usually smaller, and in an alloy it also counts how the atoms share the space.", "Our own script averages the atoms' charges, and gives any maximum of the density on a bond between two like atoms of a non-metal or metalloid to those atoms.", "The remaining notes are on the crystal's structure and ground state.", "The gap of a halide in r²SCAN+rVV10 is typically 25 to 35% too narrow, by our tests."], "structure": {"cell": {"a": 4.477, "c": 10.989}, "sites": [["K", "1a", 0, 0, 0], ["K", "2d", "1/3", "2/3", 0.3224], ["Br", "1b", 0, 0, 0.5], ["Cl", "2d", "1/3", "2/3", 0.8388]], "relaxed_in": "r²SCAN+rVV10", "starting_structure": "a calculated one from the Materials Project"}, "values": {"mean_charges_e": {"K": 0.84, "Br": -0.83, "Cl": -0.85}, "mean_basin_volumes_Å3": {"K": 21.5, "Br": 46.2, "Cl": 39.9}}, "ground_state": {"method": "r²SCAN+rVV10", "program": "our DFT code", "energy_above_hull_meV_per_atom": 2, "magnetic_order": "none"}, "run_times": {"this_property": ["Our DFT code, r²SCAN+rVV10 single point with Bader charges (6 atoms, 243 k-points): 15 s on 4 vCPUs (Intel Xeon)."]}}